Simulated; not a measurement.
{"series": "dissociative adsorption, as the site changes (reaction: GeCl₄(g) → GeCl₃* + Cl*; crystal: Si; face: (001)-2×1; cover of the other sites: H)", "what_changes": "the site", "about": "These values are gathered from the members' own records, and the series may have further members that aren't given here. A pair of members is compared in the methods that have both. The methods disagree on it if two put it in opposite orders, each by more than any stated margin, and it's otherwise too close to tell if one is within that margin. Signs are counted likewise. A percentage is null where the mean size is within the margin. Agreement between methods doesn't show that they're right.", "quantities": [{"quantity": "the barrier from the lowest earlier minimum on the surface to the saddle, in eV", "methods_and_checks": [{"for": ["at neighbouring atoms of two dimers in one row (bare Si and bare Si)"], "about": "Plane-wave PAW DFT on slabs in the DFT code, with no zero-point terms. A learned potential proposed the structures, r²SCAN+rVV10 converged them, and any other method is a single point on those. This sort of step missed our check against measurements. Against 3 measured activation energies of hydrides' and HCl's sticking on Si(001) and Ge(001), with zero-point terms added and the lowest of our mechanisms for each, r²SCAN+rVV10 was off by 0.33 eV on average (98% of their mean size), and too low in each. On the same structures the error was 0.26 eV (77%) in HSE06-D3(BJ), 0.21 eV (62%) in rev-vdW-DF2, 0.19 eV (57%) in RPBE. An apparent activation energy of sticking is only a rough measure of the saddle's energy from the gas. RPBE has no dispersion term, so can put a state that dispersion binds, as it does a large adsorbed molecule, far too high. The methods' agreement is therefore also counted without it."}, {"for": ["at the two atoms of one dimer (bare Si and bare Si)"], "about": "Plane-wave PAW DFT on slabs in the DFT code, with no zero-point terms. A learned potential proposed the structures, r²SCAN+rVV10 converged them, and any other method is a single point on those. This sort of step missed our check against measurements. Against 3 measured activation energies of hydrides' and HCl's sticking on Si(001) and Ge(001), with zero-point terms added and the lowest of our mechanisms for each, r²SCAN+rVV10 was off by 0.33 eV on average (98% of their mean size), and too low in each. On the same structures the error was 0.26 eV (77%) in HSE06-D3(BJ), 0.21 eV (62%) in rev-vdW-DF2, 0.19 eV (57%) in RPBE. An apparent activation energy of sticking is only a rough measure of the saddle's energy from the gas. RPBE has no dispersion term, so can put a state that dispersion binds, as it does a large adsorbed molecule, far too high. The methods' agreement is therefore also counted without it. A value “on a cluster” is a hybrid's on the slab, corrected to the named method on a cluster that is cut from it, and so isn't independent of that hybrid's."}], "members": [{"member": "at neighbouring atoms of two dimers in one row (bare Si and bare Si)", "note": "Its own record lists a doubt.", "r²SCAN+rVV10": 0.17, "HSE06-D3(BJ)": 0.2, "rev-vdW-DF2": 0.06, "RPBE": 0.43}, {"member": "at the two atoms of one dimer (bare Si and bare Si)", "r²SCAN+rVV10": 0.09, "HSE06-D3(BJ)": 0.1, "rev-vdW-DF2": 0.04, "RPBE": 0.14, "ωB97M-V on a cluster": 0.15}], "agreement": {"margin": 0.03, "all methods but RPBE and ωB97M-V on a cluster": {"on_each_member's_sign": {"agree": 2, "disagree": 0}, "on_each_pair's_order": {"agree": 0, "disagree": 0, "too_close_to_tell": 1}}, "all methods": {"on_each_member's_sign": {"agree": 2, "disagree": 0}, "on_each_pair's_order": {"agree": 0, "disagree": 0, "too_close_to_tell": 1}}, "HSE06-D3(BJ) against r²SCAN+rVV10": {"on_each_member's_sign": {"agree": 2, "disagree": 0}, "on_each_pair's_order": {"agree": 1, "disagree": 0}, "mean_difference": 0.02, "mean_absolute_difference_as_percent_of_the_mean_size": 15.4, "mean_absolute_difference_in_changes_between_members_as_percent_of_their_mean_size": 25.0}, "rev-vdW-DF2 against r²SCAN+rVV10": {"on_each_member's_sign": {"agree": 2, "disagree": 0}, "on_each_pair's_order": {"agree": 0, "disagree": 0, "too_close_to_tell": 1}, "mean_difference": -0.08, "mean_absolute_difference_as_percent_of_the_mean_size": 61.5, "mean_absolute_difference_in_changes_between_members_as_percent_of_their_mean_size": 75.0}, "RPBE against r²SCAN+rVV10": {"on_each_member's_sign": {"agree": 2, "disagree": 0}, "on_each_pair's_order": {"agree": 1, "disagree": 0}, "mean_difference": 0.155, "mean_absolute_difference_as_percent_of_the_mean_size": 119.2, "mean_absolute_difference_in_changes_between_members_as_percent_of_their_mean_size": 262.5}}}, {"quantity": "the largest rise on the whole way from the reactants to the products, any desorption included, in eV", "methods_and_checks": [{"for": ["at neighbouring atoms of two dimers in one row (bare Si and bare Si)"], "about": "Plane-wave PAW DFT on slabs in the DFT code, with no zero-point terms. A learned potential proposed the structures, r²SCAN+rVV10 converged them, and any other method is a single point on those. This sort of step missed our check against measurements. Against 3 measured activation energies of hydrides' and HCl's sticking on Si(001) and Ge(001), with zero-point terms added and the lowest of our mechanisms for each, r²SCAN+rVV10 was off by 0.33 eV on average (98% of their mean size), and too low in each. On the same structures the error was 0.26 eV (77%) in HSE06-D3(BJ), 0.21 eV (62%) in rev-vdW-DF2, 0.19 eV (57%) in RPBE. An apparent activation energy of sticking is only a rough measure of the saddle's energy from the gas. RPBE has no dispersion term, so can put a state that dispersion binds, as it does a large adsorbed molecule, far too high. The methods' agreement is therefore also counted without it."}, {"for": ["at the two atoms of one dimer (bare Si and bare Si)"], "about": "Plane-wave PAW DFT on slabs in the DFT code, with no zero-point terms. A learned potential proposed the structures, r²SCAN+rVV10 converged them, and any other method is a single point on those. This sort of step missed our check against measurements. Against 3 measured activation energies of hydrides' and HCl's sticking on Si(001) and Ge(001), with zero-point terms added and the lowest of our mechanisms for each, r²SCAN+rVV10 was off by 0.33 eV on average (98% of their mean size), and too low in each. On the same structures the error was 0.26 eV (77%) in HSE06-D3(BJ), 0.21 eV (62%) in rev-vdW-DF2, 0.19 eV (57%) in RPBE. An apparent activation energy of sticking is only a rough measure of the saddle's energy from the gas. RPBE has no dispersion term, so can put a state that dispersion binds, as it does a large adsorbed molecule, far too high. The methods' agreement is therefore also counted without it. A value “on a cluster” is a hybrid's on the slab, corrected to the named method on a cluster that is cut from it, and so isn't independent of that hybrid's."}], "members": [{"member": "at neighbouring atoms of two dimers in one row (bare Si and bare Si)", "note": "Its own record lists a doubt.", "r²SCAN+rVV10": 0.17, "HSE06-D3(BJ)": 0.2, "rev-vdW-DF2": 0.06, "RPBE": 0.65}, {"member": "at the two atoms of one dimer (bare Si and bare Si)", "r²SCAN+rVV10": 0.09, "HSE06-D3(BJ)": 0.1, "rev-vdW-DF2": 0.04, "RPBE": 0.34, "ωB97M-V on a cluster": 0.15}], "agreement": {"margin": 0.03, "all methods but RPBE and ωB97M-V on a cluster": {"on_each_member's_sign": {"agree": 2, "disagree": 0}, "on_each_pair's_order": {"agree": 0, "disagree": 0, "too_close_to_tell": 1}}, "all methods": {"on_each_member's_sign": {"agree": 2, "disagree": 0}, "on_each_pair's_order": {"agree": 0, "disagree": 0, "too_close_to_tell": 1}}, "HSE06-D3(BJ) against r²SCAN+rVV10": {"on_each_member's_sign": {"agree": 2, "disagree": 0}, "on_each_pair's_order": {"agree": 1, "disagree": 0}, "mean_difference": 0.02, "mean_absolute_difference_as_percent_of_the_mean_size": 15.4, "mean_absolute_difference_in_changes_between_members_as_percent_of_their_mean_size": 25.0}, "rev-vdW-DF2 against r²SCAN+rVV10": {"on_each_member's_sign": {"agree": 2, "disagree": 0}, "on_each_pair's_order": {"agree": 0, "disagree": 0, "too_close_to_tell": 1}, "mean_difference": -0.08, "mean_absolute_difference_as_percent_of_the_mean_size": 61.5, "mean_absolute_difference_in_changes_between_members_as_percent_of_their_mean_size": 75.0}, "RPBE against r²SCAN+rVV10": {"on_each_member's_sign": {"agree": 2, "disagree": 0}, "on_each_pair's_order": {"agree": 1, "disagree": 0}, "mean_difference": 0.365, "mean_absolute_difference_as_percent_of_the_mean_size": 280.8, "mean_absolute_difference_in_changes_between_members_as_percent_of_their_mean_size": 287.5}}}, {"quantity": "the saddle's energy from the gas, in eV", "methods_and_checks": [{"for": ["at neighbouring atoms of two dimers in one row (bare Si and bare Si)"], "about": "Plane-wave PAW DFT on slabs in the DFT code, with no zero-point terms. A learned potential proposed the structures, r²SCAN+rVV10 converged them, and any other method is a single point on those. This sort of step missed our check against measurements. Against 3 measured activation energies of hydrides' and HCl's sticking on Si(001) and Ge(001), with zero-point terms added and the lowest of our mechanisms for each, r²SCAN+rVV10 was off by 0.33 eV on average (98% of their mean size), and too low in each. On the same structures the error was 0.26 eV (77%) in HSE06-D3(BJ), 0.21 eV (62%) in rev-vdW-DF2, 0.19 eV (57%) in RPBE. An apparent activation energy of sticking is only a rough measure of the saddle's energy from the gas. RPBE has no dispersion term, so can put a state that dispersion binds, as it does a large adsorbed molecule, far too high. The methods' agreement is therefore also counted without it."}, {"for": ["at the two atoms of one dimer (bare Si and bare Si)"], "about": "Plane-wave PAW DFT on slabs in the DFT code, with no zero-point terms. A learned potential proposed the structures, r²SCAN+rVV10 converged them, and any other method is a single point on those. This sort of step missed our check against measurements. Against 3 measured activation energies of hydrides' and HCl's sticking on Si(001) and Ge(001), with zero-point terms added and the lowest of our mechanisms for each, r²SCAN+rVV10 was off by 0.33 eV on average (98% of their mean size), and too low in each. On the same structures the error was 0.26 eV (77%) in HSE06-D3(BJ), 0.21 eV (62%) in rev-vdW-DF2, 0.19 eV (57%) in RPBE. An apparent activation energy of sticking is only a rough measure of the saddle's energy from the gas. RPBE has no dispersion term, so can put a state that dispersion binds, as it does a large adsorbed molecule, far too high. The methods' agreement is therefore also counted without it. A value “on a cluster” is a hybrid's on the slab, corrected to the named method on a cluster that is cut from it, and so isn't independent of that hybrid's."}], "members": [{"member": "at neighbouring atoms of two dimers in one row (bare Si and bare Si)", "note": "Its own record lists a doubt.", "r²SCAN+rVV10": -0.2, "HSE06-D3(BJ)": -0.33, "rev-vdW-DF2": -0.33, "RPBE": 0.65}, {"member": "at the two atoms of one dimer (bare Si and bare Si)", "r²SCAN+rVV10": -0.31, "HSE06-D3(BJ)": -0.47, "rev-vdW-DF2": -0.37, "RPBE": 0.34, "ωB97M-V on a cluster": -0.4}], "agreement": {"margin": 0.03, "all methods but RPBE and ωB97M-V on a cluster": {"on_each_member's_sign": {"agree": 2, "disagree": 0}, "on_each_pair's_order": {"agree": 1, "disagree": 0}}, "all methods": {"on_each_member's_sign": {"agree": 0, "disagree": 2}, "on_each_pair's_order": {"agree": 1, "disagree": 0}}, "HSE06-D3(BJ) against r²SCAN+rVV10": {"on_each_member's_sign": {"agree": 2, "disagree": 0}, "on_each_pair's_order": {"agree": 1, "disagree": 0}, "mean_difference": -0.145, "mean_absolute_difference_as_percent_of_the_mean_size": 56.9, "mean_absolute_difference_in_changes_between_members_as_percent_of_their_mean_size": 27.3}, "rev-vdW-DF2 against r²SCAN+rVV10": {"on_each_member's_sign": {"agree": 2, "disagree": 0}, "on_each_pair's_order": {"agree": 1, "disagree": 0}, "mean_difference": -0.095, "mean_absolute_difference_as_percent_of_the_mean_size": 37.3, "mean_absolute_difference_in_changes_between_members_as_percent_of_their_mean_size": 63.6}, "RPBE against r²SCAN+rVV10": {"on_each_member's_sign": {"agree": 0, "disagree": 2}, "on_each_pair's_order": {"agree": 1, "disagree": 0}, "mean_difference": 0.75, "mean_absolute_difference_as_percent_of_the_mean_size": 294.1, "mean_absolute_difference_in_changes_between_members_as_percent_of_their_mean_size": 181.8}}}, {"quantity": "the adsorption energy, in eV", "methods_and_checks": [{"for": ["at neighbouring atoms of two dimers in one row (bare Si and bare Si)"], "about": "Plane-wave PAW DFT on slabs in the DFT code, with no zero-point terms. A learned potential proposed the structures, r²SCAN+rVV10 converged them, and any other method is a single point on those. This sort of step missed our check against measurements. Against 3 measured activation energies of hydrides' and HCl's sticking on Si(001) and Ge(001), with zero-point terms added and the lowest of our mechanisms for each, r²SCAN+rVV10 was off by 0.33 eV on average (98% of their mean size), and too low in each. On the same structures the error was 0.26 eV (77%) in HSE06-D3(BJ), 0.21 eV (62%) in rev-vdW-DF2, 0.19 eV (57%) in RPBE. An apparent activation energy of sticking is only a rough measure of the saddle's energy from the gas. RPBE has no dispersion term, so can put a state that dispersion binds, as it does a large adsorbed molecule, far too high. The methods' agreement is therefore also counted without it."}, {"for": ["at the two atoms of one dimer (bare Si and bare Si)"], "about": "Plane-wave PAW DFT on slabs in the DFT code, with no zero-point terms. A learned potential proposed the structures, r²SCAN+rVV10 converged them, and any other method is a single point on those. This sort of step missed our check against measurements. Against 3 measured activation energies of hydrides' and HCl's sticking on Si(001) and Ge(001), with zero-point terms added and the lowest of our mechanisms for each, r²SCAN+rVV10 was off by 0.33 eV on average (98% of their mean size), and too low in each. On the same structures the error was 0.26 eV (77%) in HSE06-D3(BJ), 0.21 eV (62%) in rev-vdW-DF2, 0.19 eV (57%) in RPBE. An apparent activation energy of sticking is only a rough measure of the saddle's energy from the gas. RPBE has no dispersion term, so can put a state that dispersion binds, as it does a large adsorbed molecule, far too high. The methods' agreement is therefore also counted without it. A value “on a cluster” is a hybrid's on the slab, corrected to the named method on a cluster that is cut from it, and so isn't independent of that hybrid's."}], "members": [{"member": "at neighbouring atoms of two dimers in one row (bare Si and bare Si)", "note": "Its own record lists a doubt.", "r²SCAN+rVV10": -0.37, "HSE06-D3(BJ)": -0.53, "rev-vdW-DF2": -0.38, "RPBE": 0.22}, {"member": "at the two atoms of one dimer (bare Si and bare Si)", "r²SCAN+rVV10": -0.4, "HSE06-D3(BJ)": -0.57, "rev-vdW-DF2": -0.41, "RPBE": 0.2, "ωB97M-V on a cluster": -0.54}], "agreement": {"margin": 0.03, "all methods but RPBE and ωB97M-V on a cluster": {"on_each_member's_sign": {"agree": 2, "disagree": 0}, "on_each_pair's_order": {"agree": 0, "disagree": 0, "too_close_to_tell": 1}}, "all methods": {"on_each_member's_sign": {"agree": 0, "disagree": 2}, "on_each_pair's_order": {"agree": 0, "disagree": 0, "too_close_to_tell": 1}}, "HSE06-D3(BJ) against r²SCAN+rVV10": {"on_each_member's_sign": {"agree": 2, "disagree": 0}, "on_each_pair's_order": {"agree": 0, "disagree": 0, "too_close_to_tell": 1}, "mean_difference": -0.165, "mean_absolute_difference_as_percent_of_the_mean_size": 42.9, "mean_absolute_difference_in_changes_between_members_as_percent_of_their_mean_size": 33.3}, "rev-vdW-DF2 against r²SCAN+rVV10": {"on_each_member's_sign": {"agree": 2, "disagree": 0}, "on_each_pair's_order": {"agree": 0, "disagree": 0, "too_close_to_tell": 1}, "mean_difference": -0.01, "mean_absolute_difference_as_percent_of_the_mean_size": 2.6, "mean_absolute_difference_in_changes_between_members_as_percent_of_their_mean_size": 0.0}, "RPBE against r²SCAN+rVV10": {"on_each_member's_sign": {"agree": 0, "disagree": 2}, "on_each_pair's_order": {"agree": 0, "disagree": 0, "too_close_to_tell": 1}, "mean_difference": 0.595, "mean_absolute_difference_as_percent_of_the_mean_size": 154.5, "mean_absolute_difference_in_changes_between_members_as_percent_of_their_mean_size": 33.3}}}, {"quantity": "the reaction energy, in eV", "methods_and_checks": [{"for": ["at neighbouring atoms of two dimers in one row (bare Si and bare Si)"], "about": "Plane-wave PAW DFT on slabs in the DFT code, with no zero-point terms. A learned potential proposed the structures, r²SCAN+rVV10 converged them, and any other method is a single point on those. This sort of step missed our check against measurements. Against 3 measured activation energies of hydrides' and HCl's sticking on Si(001) and Ge(001), with zero-point terms added and the lowest of our mechanisms for each, r²SCAN+rVV10 was off by 0.33 eV on average (98% of their mean size), and too low in each. On the same structures the error was 0.26 eV (77%) in HSE06-D3(BJ), 0.21 eV (62%) in rev-vdW-DF2, 0.19 eV (57%) in RPBE. An apparent activation energy of sticking is only a rough measure of the saddle's energy from the gas. RPBE has no dispersion term, so can put a state that dispersion binds, as it does a large adsorbed molecule, far too high. The methods' agreement is therefore also counted without it."}, {"for": ["at the two atoms of one dimer (bare Si and bare Si)"], "about": "Plane-wave PAW DFT on slabs in the DFT code, with no zero-point terms. A learned potential proposed the structures, r²SCAN+rVV10 converged them, and any other method is a single point on those. This sort of step missed our check against measurements. Against 3 measured activation energies of hydrides' and HCl's sticking on Si(001) and Ge(001), with zero-point terms added and the lowest of our mechanisms for each, r²SCAN+rVV10 was off by 0.33 eV on average (98% of their mean size), and too low in each. On the same structures the error was 0.26 eV (77%) in HSE06-D3(BJ), 0.21 eV (62%) in rev-vdW-DF2, 0.19 eV (57%) in RPBE. An apparent activation energy of sticking is only a rough measure of the saddle's energy from the gas. RPBE has no dispersion term, so can put a state that dispersion binds, as it does a large adsorbed molecule, far too high. The methods' agreement is therefore also counted without it. A value “on a cluster” is a hybrid's on the slab, corrected to the named method on a cluster that is cut from it, and so isn't independent of that hybrid's."}], "members": [{"member": "at neighbouring atoms of two dimers in one row (bare Si and bare Si)", "note": "Its own record lists a doubt.", "r²SCAN+rVV10": -3.29, "HSE06-D3(BJ)": -3.54, "rev-vdW-DF2": -3.33, "RPBE": -2.43}, {"member": "at the two atoms of one dimer (bare Si and bare Si)", "r²SCAN+rVV10": -3.3, "HSE06-D3(BJ)": -3.53, "rev-vdW-DF2": -3.15, "RPBE": -2.17, "ωB97M-V on a cluster": -3.48}], "agreement": {"margin": 0.03, "all methods but RPBE and ωB97M-V on a cluster": {"on_each_member's_sign": {"agree": 2, "disagree": 0}, "on_each_pair's_order": {"agree": 0, "disagree": 0, "too_close_to_tell": 1}}, "all methods": {"on_each_member's_sign": {"agree": 2, "disagree": 0}, "on_each_pair's_order": {"agree": 0, "disagree": 0, "too_close_to_tell": 1}}, "HSE06-D3(BJ) against r²SCAN+rVV10": {"on_each_member's_sign": {"agree": 2, "disagree": 0}, "on_each_pair's_order": {"agree": 0, "disagree": 0, "too_close_to_tell": 1}, "mean_difference": -0.24, "mean_absolute_difference_as_percent_of_the_mean_size": 7.3, "mean_absolute_difference_in_changes_between_members_as_percent_of_their_mean_size": null}, "rev-vdW-DF2 against r²SCAN+rVV10": {"on_each_member's_sign": {"agree": 2, "disagree": 0}, "on_each_pair's_order": {"agree": 0, "disagree": 0, "too_close_to_tell": 1}, "mean_difference": 0.055, "mean_absolute_difference_as_percent_of_the_mean_size": 2.9, "mean_absolute_difference_in_changes_between_members_as_percent_of_their_mean_size": null}, "RPBE against r²SCAN+rVV10": {"on_each_member's_sign": {"agree": 2, "disagree": 0}, "on_each_pair's_order": {"agree": 0, "disagree": 0, "too_close_to_tell": 1}, "mean_difference": 0.995, "mean_absolute_difference_as_percent_of_the_mean_size": 30.2, "mean_absolute_difference_in_changes_between_members_as_percent_of_their_mean_size": null}}}]}